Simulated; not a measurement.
{"formula": "CuZn2AlSe4", "space_group": "I-42m", "property": "spin–orbit splittings at the band edges", "method": {"name": "r²SCAN with spin–orbit coupling", "program": "dft", "known_error": "In our tests on 11 semiconductors with no atom heavier than tellurium, r²SCAN's split-off energies were typically 5% under the measured ones (in Carrier and Wei, arXiv:cond-mat/0403409), while its gaps are usually too narrow, and its spin splittings have had only one test against measurement (Sakano et al., arXiv:1205.3005)."}, "notes": ["The bands, and so the gap, were made self-consistent with spin–orbit coupling, with no atom moved.", "The remaining notes are on the crystal's structure and ground state.", "r²SCAN puts Cu's and Ag's filled d levels too high, so such a compound's gap is typically 0.6 to 1.1 eV too narrow, and can close."], "values": {"r²SCAN_gap_without_the_coupling_eV": 1.47, "r²SCAN_gap_with_the_coupling_eV": 1.44, "valence_top_at": "Γ", "conduction_bottom_at": "Γ", "valence_split_off_energy_eV": 0.13, "valence_spin_splitting_meV": 5, "valence_spin_splitting_coefficient_α_eV_Å": 0.14, "conduction_spin_splitting_meV": 0, "conduction_spin_splitting_coefficient_α_eV_Å": "under 0.05"}, "structure": {"cell": {"a": 5.631, "c": 11.186}, "sites": [["Cu", "2a", 0, 0, 0], ["Zn", "4d", 0, 0.5, 0.25], ["Al", "2b", 0, 0, 0.5], ["Se", "8i", 0.2486, 0.2486, 0.3782]], "relaxed_in": "r²SCAN", "starting_structure": "a calculated one, made by putting other elements into a structure from the Materials Project or the Crystallography Open Database and relaxing it with the learned potential PET-OMat"}, "ground_state": {"method": "r²SCAN", "program": "dft", "energy_above_hull_meV_per_atom": 0, "magnetic_order": "none"}, "notes_on_the_results": {"notes": ["Without the coupling, the valence edge at Γ has three levels within 110 meV. With it, the second pair of levels there lies 89 meV lower than the first, and the third 198 meV lower. That fits one threefold level which the crystal field has split, with a split-off energy of 131 meV, though the levels' orbitals weren't examined.", "Without the coupling, the conduction edge isn't a threefold level that lies clear of the other bands, so it gets no split-off energy.", "Spins at the valence edge: the band's two branches lie 4.5 meV apart. The edge lies 0.016 Å⁻¹ from Γ, where time reversal makes them meet, and under 1 meV higher than the band there. Near Γ they part by 2αk, with a linear coefficient α of 0.14 eV Å across [0 0 1] and next to nothing along it. The spins turn the opposite way to k as k goes round the point, in Dresselhaus's pattern. Their component along any one axis makes up at most 50% of their squared length, with each direction of k weighted by its splitting squared.", "Spins at the conduction edge: the band's two branches lie within 1 meV of each other. Near Γ they have no splitting that is linear in k, or one with a coefficient under 0.05 eV Å."]}, "run_times": {"this_property": ["r²SCAN+SOC single point with band energies (8 atoms, 75 k-points, with a search for the band edges): 48 s on 16 vCPUs (AMD EPYC)."]}}